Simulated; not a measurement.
{"series": "A radical breaks one of a surface atom's bonds (the etchant: H; the atom's end groups: F₃; the atom's bonds to the solid: 1; the atom that the radical attacks: its neighbour; the earlier steps: 1 × HF; the kind of bond: one to the solid)", "what_changes": "the surface and its site", "about": "These values are gathered from the members' own records, and the series may have further members that aren't given here. A pair of members is compared in the methods that have both. The methods disagree on it if two put it in opposite orders, each by more than any stated margin, and it's otherwise too close to tell if one is within that margin. Signs are counted likewise. A percentage is null where the mean size is within the margin. Agreement between methods doesn't show that they're right.", "quantities": [{"quantity": "the adsorption energy, in eV", "methods_and_checks": ["Plane-wave PAW DFT on slabs in VASP 6.6.1, with no zero-point terms. A learned potential proposed the structures, r²SCAN+rVV10 converged them, and any other method is a single point on those. For five abstractions of H from silanes and germane by H or Br atoms in the gas, whose measured activation energies are 0.03 to 0.22 eV, r²SCAN+rVV10 and HSE06-D3(BJ) gave no barrier, and CCSD(T) on r²SCAN+rVV10's paths was 67% too low, so all missed our mark. The highest step of one atom's removal didn't predict the measured activation energies of eight whole etches of Si and SiO₂, and missed our mark. Three of those, all by halogens or their atoms, had a stage for which no path to a stable product was found, and the other five were off by 0.8 eV on average (about 80%). These checks, and any counts of repeated searches, are from calculations in our DFT code, another code. The quickest 26 of 28 steps that were searched afresh in both codes had the same sort of outcome, though in one a search found only a part of the path. Their r²SCAN+rVV10 barriers and other energies differed by a mean 0.018 eV (under 2%), and by at most 0.05 eV but for two reaction energies (0.13 and 0.28 eV), whose searches probably found different products. The other 2 weren't compared. RPBE has no dispersion term, so can put a state that dispersion binds, as it does a large adsorbed molecule, far too high. The methods' agreement is therefore also counted without it."], "members": [{"member": "amorphous SiO₂ with 4.1 F per nm²; site 2; (*O)SiF₃; bond to *O (a back bond)", "note": "Its own record lists a doubt.", "r²SCAN+rVV10": -0.05, "HSE06-D3(BJ)": -0.01, "rev-vdW-DF2": -0.04, "RPBE": 0.05}, {"member": "α-quartz SiO₂(0001) with 9.7 F per nm²; site 1; (*O)SiF₃; bond to *O (a back bond)", "note": "Its own record lists a doubt.", "r²SCAN+rVV10": -0.05, "HSE06-D3(BJ)": -0.02, "rev-vdW-DF2": -0.04, "RPBE": 0.04}], "agreement": {"margin": 0.03, "all methods but RPBE": {"on_each_member's_sign": {"agree": 0, "disagree": 0, "too_close_to_tell": 2}, "on_each_pair's_order": {"agree": 0, "disagree": 0, "too_close_to_tell": 1}}, "all methods": {"on_each_member's_sign": {"agree": 0, "disagree": 2}, "on_each_pair's_order": {"agree": 0, "disagree": 0, "too_close_to_tell": 1}}, "HSE06-D3(BJ) against r²SCAN+rVV10": {"on_each_member's_sign": {"agree": 0, "disagree": 0, "too_close_to_tell": 2}, "on_each_pair's_order": {"agree": 0, "disagree": 0, "too_close_to_tell": 1}, "mean_difference": 0.035, "mean_absolute_difference_as_percent_of_the_mean_size": 70.0, "mean_absolute_difference_in_changes_between_members_as_percent_of_their_mean_size": null}, "rev-vdW-DF2 against r²SCAN+rVV10": {"on_each_member's_sign": {"agree": 2, "disagree": 0}, "on_each_pair's_order": {"agree": 0, "disagree": 0, "too_close_to_tell": 1}, "mean_difference": 0.01, "mean_absolute_difference_as_percent_of_the_mean_size": 20.0, "mean_absolute_difference_in_changes_between_members_as_percent_of_their_mean_size": null}, "RPBE against r²SCAN+rVV10": {"on_each_member's_sign": {"agree": 0, "disagree": 2}, "on_each_pair's_order": {"agree": 0, "disagree": 0, "too_close_to_tell": 1}, "mean_difference": 0.095, "mean_absolute_difference_as_percent_of_the_mean_size": 190.0, "mean_absolute_difference_in_changes_between_members_as_percent_of_their_mean_size": null}}}, {"quantity": "the reaction energy, in eV", "methods_and_checks": ["Plane-wave PAW DFT on slabs in VASP 6.6.1, with no zero-point terms. A learned potential proposed the structures, r²SCAN+rVV10 converged them, and any other method is a single point on those. For five abstractions of H from silanes and germane by H or Br atoms in the gas, whose measured activation energies are 0.03 to 0.22 eV, r²SCAN+rVV10 and HSE06-D3(BJ) gave no barrier, and CCSD(T) on r²SCAN+rVV10's paths was 67% too low, so all missed our mark. The highest step of one atom's removal didn't predict the measured activation energies of eight whole etches of Si and SiO₂, and missed our mark. Three of those, all by halogens or their atoms, had a stage for which no path to a stable product was found, and the other five were off by 0.8 eV on average (about 80%). These checks, and any counts of repeated searches, are from calculations in our DFT code, another code. The quickest 26 of 28 steps that were searched afresh in both codes had the same sort of outcome, though in one a search found only a part of the path. Their r²SCAN+rVV10 barriers and other energies differed by a mean 0.018 eV (under 2%), and by at most 0.05 eV but for two reaction energies (0.13 and 0.28 eV), whose searches probably found different products. The other 2 weren't compared. RPBE has no dispersion term, so can put a state that dispersion binds, as it does a large adsorbed molecule, far too high. The methods' agreement is therefore also counted without it."], "members": [{"member": "amorphous SiO₂ with 4.1 F per nm²; site 2; (*O)SiF₃; bond to *O (a back bond)", "note": "Its own record lists a doubt.", "r²SCAN+rVV10": 0.76, "HSE06-D3(BJ)": 0.71, "rev-vdW-DF2": 0.42, "RPBE": 0.02}, {"member": "α-quartz SiO₂(0001) with 9.7 F per nm²; site 1; (*O)SiF₃; bond to *O (a back bond)", "note": "Its own record lists a doubt.", "r²SCAN+rVV10": 0.93, "HSE06-D3(BJ)": 0.85, "rev-vdW-DF2": 0.54, "RPBE": -0.08}, {"member": "α-quartz SiO₂(0001) with 9.7 geminal silanols per nm²; site 1; (*O)SiF₃; bond to *O (a back bond)", "note": "Its own record lists a doubt.", "r²SCAN+rVV10": 0.81, "HSE06-D3(BJ)": 0.71, "rev-vdW-DF2": 0.39, "RPBE": -0.43}], "agreement": {"margin": 0.03, "all methods but RPBE": {"on_each_member's_sign": {"agree": 3, "disagree": 0}, "on_each_pair's_order": {"agree": 2, "disagree": 0, "too_close_to_tell": 1}}, "all methods": {"on_each_member's_sign": {"agree": 0, "disagree": 2, "too_close_to_tell": 1}, "on_each_pair's_order": {"agree": 1, "disagree": 2}}, "HSE06-D3(BJ) against r²SCAN+rVV10": {"on_each_member's_sign": {"agree": 3, "disagree": 0}, "on_each_pair's_order": {"agree": 2, "disagree": 0, "too_close_to_tell": 1}, "mean_difference": -0.0767, "mean_absolute_difference_as_percent_of_the_mean_size": 9.2, "mean_absolute_difference_in_changes_between_members_as_percent_of_their_mean_size": 29.4}, "rev-vdW-DF2 against r²SCAN+rVV10": {"on_each_member's_sign": {"agree": 3, "disagree": 0}, "on_each_pair's_order": {"agree": 2, "disagree": 0, "too_close_to_tell": 1}, "mean_difference": -0.383, "mean_absolute_difference_as_percent_of_the_mean_size": 46.0, "mean_absolute_difference_in_changes_between_members_as_percent_of_their_mean_size": 47.1}, "RPBE against r²SCAN+rVV10": {"on_each_member's_sign": {"agree": 0, "disagree": 2, "too_close_to_tell": 1}, "on_each_pair's_order": {"agree": 1, "disagree": 2}, "mean_difference": -0.997, "mean_absolute_difference_as_percent_of_the_mean_size": 119.6, "mean_absolute_difference_in_changes_between_members_as_percent_of_their_mean_size": 294.1}}}]}